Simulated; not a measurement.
{"formula": "CaTiGe2O7", "space_group": "C2", "property": "Raman spectrum", "method": {"name": "harmonic modes at Γ, from force constants, Born charges and Raman tensors by perturbation theory in r²SCAN, with Placzek's formula for a powder's areas at 532 nm and 300 K, off resonance", "program": "The DFT code, with our own scripts for the modes, their symmetries and their areas", "known_error": "In our tests on 40 insulators, half of 110 measured Raman lines were met within 1.4%, and nine in ten within 7%; the line of largest area was the one that is measured strongest in 8 of 10 crystals (whose spectra we took from memory), and no efficiency was set against a measured one."}, "notes": ["Strongest means of largest area. Widths aren't calculated, and a narrow line may stand taller.", "Only a few kinds of bond are examined in naming a mode's motion, so it may also stretch others.", "Stability away from Γ wasn't calculated.", "The remaining notes are on the crystal's structure and ground state.", "In a wide-gap oxide of Ti, V, Nb, Ta, Mo or W, the gap in r²SCAN is typically 0 to 15% below the measured edge of absorption, by our tests."], "caution": "Some of these results are doubtful; see the notes after them.", "structure": {"cell": {"a": 6.869, "b": 8.44, "c": 4.776, "beta": 100.44}, "sites": [["Ca", "2a", 0, 0, 0], ["Ti", "2a", 0, 0.5968, 0], ["Ge", "4c", 0.2222, 0.2732, 0.4259], ["O", "2b", 0, 0.1869, 0.5], ["O", "4c", 0.1097, 0.7848, 0.2598], ["O", "4c", 0.1705, 0.4493, 0.2317], ["O", "4c", 0.2182, 0.6253, 0.8014]], "relaxed_in": "r²SCAN", "starting_structure": "a calculated one from the Alexandria database"}, "values": {"lines_allowed_by_symmetry": 30, "strongest_line_cm-1": 555, "strongest_line_percent_of_area": 13, "strongest_line_efficiency_1e-9_per_cm_per_sr": 73, "total_efficiency_1e-9_per_cm_per_sr": 550, "lines": [{"frequency_cm-1": 31, "symmetry": "B", "area_percent_of_strongest": null, "kinetic_energy_and_motion": "Ca 73%, O 19%"}, {"frequency_cm-1": 119, "symmetry": "B", "area_percent_of_strongest": 8, "kinetic_energy_and_motion": "O 61%, Ge 27%"}, {"frequency_cm-1": 137, "symmetry": "A", "area_percent_of_strongest": 38, "kinetic_energy_and_motion": "O 78%, Ge 18%"}, {"frequency_cm-1": 165, "symmetry": "B", "area_percent_of_strongest": 3, "kinetic_energy_and_motion": "O 64%, Ge 27%"}, {"frequency_cm-1": 175, "symmetry": "A", "area_percent_of_strongest": 14, "kinetic_energy_and_motion": "O 45%, Ge 32%, Ca 21%"}, {"frequency_cm-1": 205, "symmetry": "B", "area_percent_of_strongest": 26, "kinetic_energy_and_motion": "O 50%, Ca 31%"}, {"frequency_cm-1": 216, "symmetry": "B", "area_percent_of_strongest": 13, "kinetic_energy_and_motion": "O 53%, Ti 19%, Ge 16%"}, {"frequency_cm-1": 218, "symmetry": "A", "area_percent_of_strongest": 39, "kinetic_energy_and_motion": "O 49%, Ge 35%"}, {"frequency_cm-1": 251, "symmetry": "B", "area_percent_of_strongest": 5, "kinetic_energy_and_motion": "O 75%, Ge 24%"}, {"frequency_cm-1": 280, "symmetry": "A", "area_percent_of_strongest": 18, "kinetic_energy_and_motion": "O 36%, Ge 31%, Ca 31%"}, {"frequency_cm-1": 280, "symmetry": "B", "area_percent_of_strongest": 32, "kinetic_energy_and_motion": "O 49%, Ti 25%, Ge 19%"}, {"frequency_cm-1": 324, "symmetry": "A", "area_percent_of_strongest": 73, "kinetic_energy_and_motion": "O 52%, Ti 40%"}, {"frequency_cm-1": 327, "symmetry": "A", "area_percent_of_strongest": 30, "kinetic_energy_and_motion": "O 66%, Ge 30%"}, {"frequency_cm-1": 332, "symmetry": "B", "area_percent_of_strongest": 20, "kinetic_energy_and_motion": "O 79%"}, {"frequency_cm-1": 342, "symmetry": "A", "area_percent_of_strongest": 15, "kinetic_energy_and_motion": "O 80%"}, {"frequency_cm-1": 352, "symmetry": "B", "area_percent_of_strongest": 42, "kinetic_energy_and_motion": "O 62%, Ti 19%, Ge 18%"}, {"frequency_cm-1": 405, "symmetry": "A", "area_percent_of_strongest": 11, "kinetic_energy_and_motion": "O 45%, Ge 27%, Ti 21%"}, {"frequency_cm-1": 410, "symmetry": "A", "area_percent_of_strongest": 9, "kinetic_energy_and_motion": "O 82%"}, {"frequency_cm-1": 413, "symmetry": "B", "area_percent_of_strongest": 8, "kinetic_energy_and_motion": "Ti 36%, O 28%, Ca 23%"}, {"frequency_cm-1": 439, "symmetry": "B", "area_percent_of_strongest": 18, "kinetic_energy_and_motion": "O 59%, Ti 20%"}, {"frequency_cm-1": 475, "symmetry": "A", "area_percent_of_strongest": 20, "kinetic_energy_and_motion": "O 67%, Ge 33%"}, {"frequency_cm-1": 526, "symmetry": "B", "area_percent_of_strongest": 12, "kinetic_energy_and_motion": "O 74%, Ti 16%"}, {"frequency_cm-1": 555, "symmetry": "A", "area_percent_of_strongest": 100, "kinetic_energy_and_motion": "O 96%"}, {"frequency_cm-1": 716, "symmetry": "A", "area_percent_of_strongest": 33, "kinetic_energy_and_motion": "O 89%; stretches Ge–O"}, {"frequency_cm-1": 718, "symmetry": "B", "area_percent_of_strongest": 24, "kinetic_energy_and_motion": "O 87%; stretches Ge–O"}, {"frequency_cm-1": 737, "symmetry": "B", "area_percent_of_strongest": 34, "kinetic_energy_and_motion": "O 88%; stretches Ge–O"}, {"frequency_cm-1": 773, "symmetry": "B", "area_percent_of_strongest": 35, "kinetic_energy_and_motion": "O 89%; stretches Ge–O"}, {"frequency_cm-1": 805, "symmetry": "A", "area_percent_of_strongest": 67, "kinetic_energy_and_motion": "O 86%; stretches Ge–O"}, {"frequency_cm-1": 869, "symmetry": "B", "area_percent_of_strongest": 2, "kinetic_energy_and_motion": "O 97%; stretches Ge–O"}, {"frequency_cm-1": 877, "symmetry": "A", "area_percent_of_strongest": 4, "kinetic_energy_and_motion": "O 98%; stretches Ge–O"}], "optical_modes_by_where_symmetry_allows_them": {"Raman and infrared": "14A + 16B"}, "mean_electronic_permittivity": 3.89}, "ground_state": {"method": "r²SCAN", "program": "dft", "energy_above_hull_meV_per_atom": 29, "magnetic_order": "none"}, "notes_on_the_results": {"notes": ["Its lines under 50 cm⁻¹ aren't counted among the strongest, in the shares or in the efficiencies. They lie close to the laser's own line, and their areas go nearly as the inverse square of an unsure frequency. As calculated, and in percent of the strongest line above 50 cm⁻¹, the area is 109 at 31 cm⁻¹.", "The line at 324 cm⁻¹ is 73% as strong as the strongest, so the calculation's error could make them change places.", "In the vibration at 555 cm⁻¹, with the largest move of an atom taken as 0.1 Å, the first-order changes of length include +0.01 to +0.03 Å for Ge–O (1.72 to 1.78 Å long, and changing most at 1.78), −0.02 to +0.06 Å for Ti–O (1.92 to 2.07 Å long, and changing most at 1.93) and −0.09 to −0.05 Å for Ca–O (2.25 to 2.26 Å long).", "For the three strongest lines above 50 cm⁻¹, the sites with at least 15% of the kinetic energy are: O4 (65%) and O2 (15%) in the A line at 555 cm⁻¹; Ti (40%) and O3 (26%) in the A line at 324 cm⁻¹; O2 (64%) in the A line at 805 cm⁻¹. An element's sites are numbered in the structure's order.", "The polar mode at 31 cm⁻¹ is so soft that a small error in the forces would move it far.", "Polar modes are given at their transverse frequencies, with only the Raman area that is scattered within about 15 cm⁻¹ of those. Their longitudinal and oblique waves scatter at other frequencies, up to 906 cm⁻¹, and are left out of the lines, the total and the shares.", "The remaining notes are on the crystal's structure and ground state.", "In a separate calculation of its elastic constants at 0 K, a strain lowered the structure's energy, so it came out mechanically unstable. These values are for it undistorted."]}, "run_times": {"this_property": ["r²SCAN DFPT Γ-point phonons, permittivity and Born charges with their ground state (11 atoms, 75 k-points, further k-points of its own for the field's response): 24 s on 16 vCPUs (AMD EPYC).", "r²SCAN DFPT Raman tensors and χ⁽²⁾ with their ground state (11 atoms, 36 k-points, 4×4×4 k-mesh for the density and further k-points of its own for the field's response): 1.8 min on 16 vCPUs (Intel Xeon).", "Together these used 34 vCPU-minutes."]}}